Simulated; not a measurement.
{"formula": "Ca3TaO6", "space_group": "R-3", "property": "plasma frequency and Fermi velocity", "method": {"name": "r²SCAN", "program": "The DFT code and BoltzTraP2 26.3.1", "known_error": "In our tests on 28 metals, its plasma frequencies missed the measured ones by 13% in the median and were mostly too high, most of all in the magnets Fe and FeSn, at 1.7 and 2.6 times the measured."}, "notes": ["BoltzTraP2 interpolated the bands from 342 irreducible k-points. The sums over the Fermi surface are at 300 K, without spin–orbit coupling. The plasma frequency is Drude's, unscreened. All electrons are taken to have one mean free path λ, which isn't calculated. Correlations that make electrons heavier are left out.", "These are the figures of the magnetic order that is given, and can change much with that order.", "The remaining notes are on the crystal's structure and ground state.", "Without a U, r²SCAN can turn an insulating oxide or halide with moments into a metal.", "r²SCAN can give a metal moments that are too large, or that the real one lacks, and can choose the wrong order."], "caution": "The crystal's structure or ground state is in some doubt; see the notes after the results.", "structure": {"cell": {"a": 9.479, "c": 11.057}, "sites": [["Ca", "18f", 0.0396, 0.2688, 0.206], ["Ta", "3a", 0, 0, 0], ["Ta", "3b", 0, 0, 0.5], ["O", "18f", 0.0259, 0.179, 0.892], ["O", "18f", 0.0284, 0.1905, 0.4038]], "relaxed_in": "r²SCAN", "starting_structure": "a calculated one from the Alexandria database"}, "values": {"plasma_frequency_eV": 0.89, "rms_fermi_velocity_1e5_m_per_s": 0.72, "resistivity_times_mean_free_path_1e-16_ohm_m2": 46.2, "lowest_plasma_frequency_eV": 0.78, "highest_plasma_frequency_eV": 0.95, "resistivity_times_mean_free_path_along_best_axis_1e-16_ohm_m2": 41.8, "resistivity_times_mean_free_path_along_worst_axis_1e-16_ohm_m2": 58.7, "spin_polarisation_of_current_percent": -100}, "ground_state": {"method": "r²SCAN", "program": "dft", "energy_above_hull_meV_per_atom": 93, "magnetic_order": "ferromagnetic", "kind_of_order_is_decided_in_this_method": false}, "notes_on_the_results": {"notes": ["The plasma frequency is 0.95 eV in the ab plane and 0.78 along c, with a root mean square of 0.89.", "The resistivity times λ is 41.8 × 10⁻¹⁶ Ω m² in the ab plane and 58.7 along c, with a harmonic mean of 46.2.", "The mean plasma frequency is 0.00 eV for the majority spin and 0.89 eV for the minority spin, which add in squares. In these sums the two spins have 0.00 and 0.85 states per eV and atom. With one relaxation time, the current's spin polarisation is 100%, in favour of the minority spin.", "The remaining notes are on the crystal's structure and ground state.", "The magnetic order is undecided, since the lowest states are too close to rank with confidence."]}, "run_times": {"this_property": ["r²SCAN single point with band energies, 5 runs (20 atoms, 324 k-points, spin-polarised): from 28 s (bands at 46 k-points) to 70 s (bands at 320 k-points) on 16 vCPUs (AMD EPYC), summing to 4.2 min.", "BoltzTraP2, band interpolation and Boltzmann transport, 3 runs (20 atoms, 16 bands): from 5 s (46 irreducible k-points) to 6 s (342 irreducible k-points) on 4 vCPUs (Intel Xeon), summing to 16 s.", "Together these used 69 vCPU-minutes."]}}